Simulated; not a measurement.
{"formula": "Ca5Pt2Sn", "space_group": "I4/mcm", "property": "Bader charges", "method": {"name": "r²SCAN, with Bader's analysis of the density", "program": "our DFT code", "known_error": "In our tests on over 100 crystals, our DFT code's and VASP's mean charges of an element differed by 0.01 e in the median, and by about 0.3 e at most, in perchlorates, where our DFT code's match a calculation with all the electrons."}, "notes": ["A Bader charge is not an oxidation state: in a salt it's usually smaller, and in an alloy it also counts how the atoms share the space.", "Our own script averages the atoms' charges, and gives any maximum of the density on a bond between two like atoms of a non-metal or metalloid to those atoms.", "Electrons between the atoms, as in an electride, count as an atom's unless the density has a maximum there.", "The values leave out spin–orbit coupling."], "structure": {"cell": {"a": 7.814, "c": 14.474}, "sites": [["Ca", "4c", 0, 0, 0], ["Ca", "16l", 0.1718, 0.6718, 0.1336], ["Pt", "8h", 0.3757, 0.8757, 0], ["Sn", "4a", 0, 0, 0.25]], "relaxed_in": "r²SCAN", "starting_structure": "a calculated one from the Alexandria database"}, "values": {"mean_charges_e": {"Ca": 1.32, "Pt": -2.01, "Sn": -2.55}, "mean_basin_volumes_Å3": {"Ca": 16.2, "Pt": 38.6, "Sn": 62.6}}, "ground_state": {"method": "r²SCAN", "program": "our DFT code", "energy_above_hull_meV_per_atom": 0, "magnetic_order": "none"}, "run_times": {"this_property": ["Our DFT code, r²SCAN single point with Bader charges (16 atoms, 200 k-points): 41 s on 4 vCPUs (AMD EPYC)."]}}